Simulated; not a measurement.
{"material": "Zn0.67Mg0.33O with In on 12.5% of the cation sites and compensating vacancies on 6.25% of the cation sites, stress-free", "series": ["Zn0.67Mg0.33O with 6 X on cation sites and 3 cation vacancies, in a cell of 48 formula units, stress-free: the element X changes", "Zn0.67Mg0.33O with 2n In on cation sites and n cation vacancies, in a cell of 48 formula units, stress-free: the number n changes"], "method": "Plane-wave PAW DFT in our DFT code, with static nuclei, in a neutral periodic cell of 48 formula units, Zn23Mg16In6O48. Structures were searched with the learned potential PET-MAD, which also proposed the steps, and relaxed on r²SCAN+rVV10's forces at the k-point (¼, ¼, ¼). Values in r²SCAN, PBEsol and LDA are each relaxed again in that functional, on its own lattice, and HSE06's are single points on the r²SCAN+rVV10 structures. Energies, gaps and charges are taken on four k-points that include Γ, after a search for lower electronic states, which also tries spin in the main method, and in the others if the gap is narrow. A gap is between the last filled and the first empty level there, a defect's included. The smooth cutoff is centred at 570 eV, or 510 eV in HSE06. The cell's size and c/a are free, and it keeps its hexagonal or cubic shape. The cations are in one fixed quasi-random arrangement. Coordinations are Hoppe's effective ones, with their weighted bond lengths. PET-MAD tried each compensating vacancy or guest anion on each site in turn, separately in each stress-free phase. The layered structure is the wurtzite's own cell, relaxed with each column's mean buckling held at zero, so it needn't be a minimum. Rock salt and zinc blende have a quasi-random arrangement of their own. Two cells' levels are lined up by the mean electrostatic potential at their O atoms. There is no vibrational, surface or interface energy.", "known_errors": ["The checks against measurements give mean differences, for r²SCAN+rVV10 unless another method is named. Our marks were set beforehand. A value's is in brackets, and changes between compositions or stresses have to be within 50% of their size, with 80% going the right way.", "The lattice constant a, against AlScN and GaScN films: 0.8% off on 13 values (mark 1%); the changes are 31% off; 9 of 9 go the right way. This met our marks.", "The ratio c/a, against AlScN, AlBN, GaScN and ZnMgO films: 0.9% off on 20 values (mark 1.5%); the changes are 33% off; 12 of 12 go the right way. This met our marks.", "The HSE06 gap, against AlScN, AlBN, AlYN and ZnMgO films: 12% off on 13 values (mark 10%); the changes are 39% off; 7 of 8 go the right way. This missed our marks.", "The dopant's share past which rock salt is lower than wurtzite, against where it first appears in films: 33% off on 4 values (mark 25%). This missed our marks. It's 49% against 35 to 40% in AlScN, 37% against 58% in ZnMgO, and 19% against 30% in AlCrN.", "Other dopants weren't checked, nor the effects of vacancies or strain.", "VASP's r²SCAN+rVV10 differs by 1% on 7 energies (of 339 meV per formula unit on average).", "In undoped crystals, on 33 energies (of 350 meV per formula unit on average), the differences from the RPA are 3% for r²SCAN+rVV10, 5% for r²SCAN, 9% for PBEsol, 6% for LDA and 4% for HSE06.", "A doped cell's stress-free phases are searched twice, the second time harder. So a lower form may remain.", "Another quasi-random arrangement of the dopants changed 36 energies between phases by 5% on average, and 27 meV per formula unit at most."], "doubts": ["Some of these results are doubtful; see the notes after them."], "energy_over_the_wurtzite_phase_meV_per_formula_unit": {"layered hexagonal (held flat)": {"r²SCAN+rVV10": -8.1, "HSE06": 6.2, "methods_agree_on_the_sign": "no among these, but the wurtzite phase isn't kept in r²SCAN, PBEsol and LDA"}, "rock salt": {"r²SCAN+rVV10": -82.1, "HSE06": 7.7, "methods_agree_on_the_sign": "no among these, but the wurtzite phase isn't kept in r²SCAN, PBEsol and LDA"}, "zinc blende": {"r²SCAN+rVV10": 38.2, "HSE06": 44.5, "methods_agree_on_the_sign": "yes among these, but the wurtzite phase isn't kept in r²SCAN, PBEsol and LDA"}}, "lowest_of_these": {"r²SCAN+rVV10": "rock salt", "HSE06": "wurtzite"}, "changes": {"from": "ZnO with Mg on 33.3% of the cation sites, stress-free", "the layered hexagonal (held flat) phase's energy over the wurtzite phase's, in meV per formula unit": {"r²SCAN+rVV10": -50.3, "HSE06": -61.2, "methods_agree_on_the_sign": "yes among these, but the wurtzite phase isn't kept in r²SCAN, PBEsol and LDA"}, "the rock salt phase's energy over the wurtzite phase's, in meV per formula unit": {"r²SCAN+rVV10": -97.6, "HSE06": -108.9, "methods_agree_on_the_sign": "yes among these, but the wurtzite phase isn't kept in r²SCAN, PBEsol and LDA"}, "the zinc blende phase's energy over the wurtzite phase's, in meV per formula unit": {"r²SCAN+rVV10": 9.8, "HSE06": 10.9, "methods_agree_on_the_sign": "yes among these, but the wurtzite phase isn't kept in r²SCAN, PBEsol and LDA"}, "the wurtzite phase's gap, in eV": {"r²SCAN+rVV10": -0.4, "HSE06": -0.54, "methods_agree_on_the_sign": "yes among these, but the wurtzite phase isn't kept in r²SCAN, PBEsol and LDA"}, "the wurtzite phase's last filled and first empty levels, in eV": {"HSE06": [0.25, -0.29]}}, "phases": {"wurtzite": {"search": "PET-MAD relaxed 268 starts, of which 199 kept this phase, and r²SCAN+rVV10 refined 17.", "r²SCAN+rVV10": {"a_A": 3.34, "c_A": 4.932, "c_over_a": 1.477, "mean_u": 0.4285, "least_and_most_buckling_of_a_column_A": [-0.35, 0.49], "volume_per_cation_site_A3": 23.82, "by_element": {"Zn": {"coordination": 4.0, "bond_A": 1.971, "bader_charge_e": 1.28}, "Mg": {"coordination": 4.1, "bond_A": 1.985, "bader_charge_e": 1.74}, "In": {"coordination": 4.2, "bond_A": 2.082, "bader_charge_e": 1.86}, "O": {"coordination": 3.8, "bond_A": 1.989, "bader_charge_e": -1.43}}}, "gap_eV": {"r²SCAN+rVV10": 1.63, "HSE06": 2.8}, "lowest_sites_found": [{"what": "cation vacancy", "bonded_sites": ["O", "O", "O", "O"], "nearest_dopant_A": 3.1, "nearest_vacancy_A": 5.7}, {"what": "cation vacancy", "bonded_sites": ["O", "O", "O", "O"], "nearest_dopant_A": 3.1, "nearest_vacancy_A": 3.1}, {"what": "cation vacancy", "bonded_sites": ["O", "O", "O", "O"], "nearest_dopant_A": 3.1, "nearest_vacancy_A": 3.1}]}, "layered hexagonal (held flat)": {"r²SCAN+rVV10": {"a_A": 3.489, "c_A": 4.374, "c_over_a": 1.254, "mean_u": 0.5, "least_and_most_buckling_of_a_column_A": [0.0, 0.0], "volume_per_cation_site_A3": 23.05, "by_element": {"Zn": {"coordination": 4.5, "bond_A": 2.033, "bader_charge_e": 1.3}, "Mg": {"coordination": 4.6, "bond_A": 2.026, "bader_charge_e": 1.74}, "In": {"coordination": 4.7, "bond_A": 2.102, "bader_charge_e": 1.87}, "O": {"coordination": 4.3, "bond_A": 2.041, "bader_charge_e": -1.44}}}, "r²SCAN": {"a_A": 3.499, "c_A": 4.388}, "PBEsol": {"a_A": 3.497, "c_A": 4.395}, "LDA": {"a_A": 3.457, "c_A": 4.337}, "gap_eV": {"r²SCAN+rVV10": 1.58, "r²SCAN": 1.64, "PBEsol": 1.1, "LDA": 1.17, "HSE06": 2.76}, "last_filled_and_first_empty_levels'_shifts_from_the_wurtzite_phase_eV": {"HSE06": [0.17, 0.13]}}, "rock salt": {"search": "PET-MAD relaxed 211 starts, of which 211 kept this phase, and r²SCAN+rVV10 refined 5.", "r²SCAN+rVV10": {"a_A": 4.29, "volume_per_cation_site_A3": 19.73, "by_element": {"Zn": {"coordination": 5.5, "bond_A": 2.107, "bader_charge_e": 1.32}, "Mg": {"coordination": 5.9, "bond_A": 2.11, "bader_charge_e": 1.75}, "In": {"coordination": 5.8, "bond_A": 2.158, "bader_charge_e": 1.91}, "O": {"coordination": 5.4, "bond_A": 2.118, "bader_charge_e": -1.45}}}, "r²SCAN": {"a_A": 4.302}, "PBEsol": {"a_A": 4.304}, "LDA": {"a_A": 4.253}, "gap_eV": {"r²SCAN+rVV10": 2.0, "r²SCAN": 2.01, "PBEsol": 1.34, "LDA": 1.5, "HSE06": 3.12}, "last_filled_and_first_empty_levels'_shifts_from_the_wurtzite_phase_eV": {"HSE06": [0.25, 0.57]}, "lowest_sites_found": [{"what": "cation vacancy", "bonded_sites": ["O", "O", "O", "O", "O", "O"], "nearest_dopant_A": 3.0, "nearest_vacancy_A": 3.0}, {"what": "cation vacancy", "bonded_sites": ["O", "O", "O", "O", "O", "O"], "nearest_dopant_A": 3.0, "nearest_vacancy_A": 3.0}, {"what": "cation vacancy", "bonded_sites": ["O", "O", "O", "O", "O", "O"], "nearest_dopant_A": 3.0, "nearest_vacancy_A": 3.0}]}, "zinc blende": {"search": "PET-MAD relaxed 211 starts, of which 211 kept this phase, and r²SCAN+rVV10 refined 7.", "r²SCAN+rVV10": {"a_A": 4.567, "volume_per_cation_site_A3": 23.82, "by_element": {"Zn": {"coordination": 3.9, "bond_A": 1.967, "bader_charge_e": 1.26}, "Mg": {"coordination": 4.0, "bond_A": 1.962, "bader_charge_e": 1.73}, "In": {"coordination": 4.3, "bond_A": 2.092, "bader_charge_e": 1.85}, "O": {"coordination": 3.7, "bond_A": 1.979, "bader_charge_e": -1.41}}}, "r²SCAN": {"a_A": 4.583}, "PBEsol": {"a_A": 4.582}, "LDA": {"a_A": 4.526}, "gap_eV": {"r²SCAN+rVV10": 1.31, "r²SCAN": 1.33, "PBEsol": 0.79, "LDA": 0.87, "HSE06": 2.45}, "last_filled_and_first_empty_levels'_shifts_from_the_wurtzite_phase_eV": {"HSE06": [0.19, -0.17]}, "lowest_sites_found": [{"what": "cation vacancy", "bonded_sites": ["O", "O", "O", "O"], "nearest_dopant_A": 3.2, "nearest_vacancy_A": 3.2}, {"what": "cation vacancy", "bonded_sites": ["O", "O", "O", "O"], "nearest_dopant_A": 3.2, "nearest_vacancy_A": 3.2}, {"what": "cation vacancy", "bonded_sites": ["O", "O", "O", "O"], "nearest_dopant_A": 3.2, "nearest_vacancy_A": 3.2}]}}, "r²SCAN+rVV10_structure_of_the_wurtzite_phase": {"cell_A": [[10.02, 0.0, 0.0], [0.0, 11.57, 0.0], [0.0, 0.0, 9.864]], "fractional_positions": {"Zn": "0.9957 0.9939 0.0060; 0.1651 0.2393 0.0092; 0.9925 0.1613 0.2455; 0.9944 0.9916 0.5031; 0.0017 0.1627 0.7624; 0.1649 0.9205 0.2514; 0.0146 0.5023 0.5115; 0.0119 0.6695 0.7650; 0.1656 0.9209 0.7542; 0.3341 0.1625 0.2514; 0.5046 0.4182 0.2662; 0.5003 0.2364 0.4952; 0.4897 0.7514 0.9865; 0.4968 0.9152 0.2469; 0.5003 0.7521 0.4964; 0.4990 0.9170 0.7506; 0.8286 0.2451 0.0086; 0.6626 0.1635 0.2480; 0.6595 0.9947 0.5044; 0.8280 0.2355 0.4984; 0.6591 0.1674 0.7574; 0.8233 0.9157 0.2557; 0.8323 0.9275 0.7544", "Mg": "0.1713 0.4163 0.2254; 0.9935 0.4917 0.9974; 0.1701 0.7503 0.9953; 0.1562 0.7548 0.5051; 0.3290 0.9985 0.9991; 0.4931 0.2460 0.0080; 0.3298 0.9928 0.5056; 0.3332 0.1672 0.7539; 0.5110 0.4183 0.6705; 0.3343 0.6704 0.2600; 0.3305 0.5025 0.4737; 0.3417 0.6783 0.7177; 0.6625 0.9993 0.9999; 0.8222 0.4148 0.2787; 0.8248 0.7527 0.9693; 0.6545 0.6667 0.2143", "In": "0.1598 0.2530 0.5011; 0.9900 0.6676 0.2352; 0.3083 0.4850 0.8970; 0.8357 0.4150 0.7146; 0.6555 0.4960 0.9655; 0.8019 0.7323 0.5346", "O": "0.9932 0.9942 0.2078; 0.1634 0.2423 0.2175; 0.9929 0.1549 0.4487; 0.1619 0.4198 0.4356; 0.0002 0.0002 0.7030; 0.1638 0.2381 0.7077; 0.9965 0.1620 0.9642; 0.1620 0.4099 0.0076; 0.9860 0.4922 0.2036; 0.1698 0.7512 0.1995; 0.9907 0.6683 0.4532; 0.1622 0.9162 0.4519; 0.0084 0.5112 0.7113; 0.1654 0.7564 0.7033; 0.0004 0.6627 0.9721; 0.1630 0.9156 0.9560; 0.3289 0.9993 0.1990; 0.4969 0.2484 0.2078; 0.3302 0.1568 0.4547; 0.4887 0.4014 0.4693; 0.3307 0.0020 0.7052; 0.4983 0.2463 0.7001; 0.3301 0.1637 0.9541; 0.4795 0.4042 0.9543; 0.3372 0.5047 0.2503; 0.4840 0.7550 0.1921; 0.3224 0.6752 0.4636; 0.4951 0.9208 0.4467; 0.3448 0.5086 0.6911; 0.5020 0.7629 0.6912; 0.3262 0.6656 0.9277; 0.4954 0.9197 0.9526; 0.6629 0.9992 0.1996; 0.8291 0.2512 0.2112; 0.6655 0.1572 0.4491; 0.8536 0.4039 0.4814; 0.6652 0.0031 0.7057; 0.8327 0.2339 0.7024; 0.6609 0.1667 0.9594; 0.8395 0.4041 0.9410; 0.6671 0.4900 0.1912; 0.8252 0.7586 0.1848; 0.6539 0.6771 0.4169; 0.8269 0.9076 0.4606; 0.6608 0.4951 0.7481; 0.8477 0.7574 0.7345; 0.6585 0.6709 0.9961; 0.8289 0.9220 0.9536"}}, "notes_on_the_results": {"doubts": ["In r²SCAN, the wurtzite phase had 1 of its 24 columns turn over. It ended with a mean buckling of 0.37 Å, 4 columns flat, and its atoms 0.11 Å rms sideways from their sites.", "In PBEsol, the wurtzite phase had 1 of its 24 columns turn over. It ended with a mean buckling of 0.38 Å, 4 columns flat, and its atoms 0.11 Å rms sideways from their sites.", "In LDA, the wurtzite phase had 1 of its 24 columns turn over. It ended with a mean buckling of 0.36 Å, 4 columns flat, and its atoms 0.11 Å rms sideways from their sites."]}, "run_times": ["one phase's search with PET-MAD, and its r²SCAN+rVV10 relaxations in our DFT code, 6 runs (93 atoms): 574 to 1,847 s each on 8 vCPUs (AMD EPYC, AMD EPYC 9755, Intel Xeon).", "one route's r²SCAN+rVV10 relaxations and elastic bands in our DFT code, with starts and steps from PET-MAD (93 atoms): 679 s on 8 vCPUs (AMD EPYC 9755).", "r²SCAN+rVV10 single points in our DFT code, with a search for lower electronic states and Bader charges (93 atoms): 555 s on 8 vCPUs (AMD EPYC 9755).", "the phases, bands and saddle relaxed again in r²SCAN, in our DFT code, with steps from PET-MAD (93 atoms): 191 s on 8 vCPUs (AMD EPYC 9755).", "r²SCAN single points in our DFT code, with a search for lower electronic states (93 atoms): 84 s on 8 vCPUs (AMD EPYC 9755).", "the phases, bands and saddle relaxed again in PBEsol, in our DFT code, with steps from PET-MAD (93 atoms): 157 s on 8 vCPUs (AMD EPYC 9755).", "PBEsol single points in our DFT code, with a search for lower electronic states (93 atoms): 74 s on 8 vCPUs (AMD EPYC 9755).", "the phases, bands and saddle relaxed again in LDA, in our DFT code, with steps from PET-MAD (93 atoms): 145 s on 8 vCPUs (AMD EPYC 9755).", "LDA single points in our DFT code, with a search for lower electronic states (93 atoms): 51 s on 8 vCPUs (AMD EPYC 9755).", "HSE06 single points in our DFT code, with a search for lower electronic states (93 atoms): 43 s on one H100."]}